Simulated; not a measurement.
{"material": "monolayer BiOCl on TiC(100)", "family": "contacts to monolayer semiconductors", "design": {"channel": "BiOCl", "contact": "TiC", "face": null}, "system": "monolayer BiOCl on TiC(100)", "channel": "BiOCl", "contact": "TiC", "contact_structure": "rock salt", "contact_face": "(100)", "method": "One unstrained sheet on a slab of the contact, relaxed in r²SCAN+rVV10 by our DFT code, with 0.1 eV of Gaussian smearing, from a structure that the learned potential PET-MAD had chosen and relaxed. The Fermi level and the electrostatic potential are from r²SCAN+rVV10 single points in our DFT code. The work of separation is from r²SCAN+rVV10 single points on the whole and its two parts, in our DFT code. The free sheet's HSE06 band edges, from our DFT code, with spin–orbit shifts from HSE06 runs with and without the coupling in our DFT code, are placed by the electrostatic potential at the sheet's innermost atoms. The values are the cells' weighted mean. The check against measurements used spin–orbit shifts from r²SCAN+rVV10 in VASP, and wasn't repeated with the shifts that are used here.", "check_against_measurements": {"summary": "Against published spectra of 18 monolayers on clean conductors (such as those of Bruix et al.), hole barriers were 0.20 eV off (root mean square, and 0.64 at worst), and the change from one channel to another 0.13 eV off, while three monolayer transistors' electron barriers (Xing et al. and Liu et al.) were 0.16 to 0.63 eV under the calculated ones. The change from one contact to another is much less sure: in those spectra it was 0.23 eV off, no better than predicting no change (0.20), and in devices, mostly of thicker flakes that were calculated as one sheet, it was 0.34 eV off against 0.42, a gain that rests on one laboratory's series, with only 5 of 14 large calculated changes measured at half their size or more. One more measured contact gave no result, as its relaxation didn't settle. A later comparison, with one spectrum each of MoSSe, WSSe, PtTe₂, phosphorene, arsenene and PbI₂ (such as that of Sakano et al.), was worse: their hole barriers were 0.38 eV off (0.73 for phosphorene), and a change of channel 0.41 eV, against 0.73 for predicting none. Beyond those, only the dichalcogenides of Mo and W, PtSe₂, InSe and GaSe were compared. The other properties, the metallic compounds and most of the other contacts weren't.", "properties": {"electron barrier": {"bar": "missed, with an error of 0.23 eV in a change of contact in spectra, against 0.20 for predicting no change, though it met the bar in devices and, over all the spectra, for a change of channel", "least_change_taken_as_resolved": "0.45 eV"}, "hole barrier": {"bar": "missed, with an error of 0.23 eV in a change of contact in spectra, against 0.20 for predicting no change, though it met the bar in devices and, over all the spectra, for a change of channel", "least_change_taken_as_resolved": "0.45 eV"}}, "failed": {"a barrier's change between two contacts, against spectra": "an error in a change of 0.23 eV, against a bar of 0.40 and 0.20 for predicting no change, though it beat that against devices"}}, "limits": "This is an ideal, clean and static contact to an undoped sheet, unlike a metal that is evaporated straight onto one. The free sheet's edges are moved rigidly, which leaves out the contact's screening of the gap and the mixing of their states. Barriers read from transistors can be far lower. Only pure Fe, Co and Ni have spin, and no charge density wave is looked for, though a contact's free top layer can relax into one. The sheet can shift one thin slab's work function by up to about 0.3 eV.", "caution": "Some of these results are doubtful; see the notes after them.", "definitions": "The electron barrier is the sheet's conduction edge less the Fermi level, and the hole barrier the Fermi level less its valence edge. The spacing is between the two facing planes of atoms. The work of separation parts the two without letting either relax.", "free_sheet": {"structure": "matlockite type", "lattice_A": [3.851, 3.851], "ionisation_energy_eV": 8.152, "electron_affinity_eV": 4.731}, "values": {"electron_barrier_eV": -0.204, "hole_barrier_eV": 3.626, "work_function_of_slab_underside_eV": 4.63, "vacuum_level_change_on_adding_sheet_eV": -0.068, "rigid_work_of_separation_J_per_m2": 0.321, "spacing_between_outer_planes_A": 3.172}, "cells": [{"contact_thickness": "5 planes", "contact_strains": [-0.0034, -0.0034], "area_A2": 74.17, "weight": 0.5, "values": {"electron_barrier_eV": -0.188, "hole_barrier_eV": 3.61, "work_function_of_slab_underside_eV": 4.661, "vacuum_level_change_on_adding_sheet_eV": -0.084, "rigid_work_of_separation_J_per_m2": 0.32, "spacing_between_outer_planes_A": 3.172}, "largest_force_eV_per_A": 0.012, "structure_from_learned_potential": {"cell_A": [[3.851, 7.703, 0.0], [-7.703, 3.851, 0.0], [0.0, 0.0, 30.924]], "symbols": ["Bi", "Cl", "Bi", "O", "O", "Cl", "Bi", "Cl", "Bi", "O", "O", "Cl", "Bi", "Cl", "Bi", "O", "O", "Cl", "Bi", "Cl", "Bi", "O", "O", "Cl", "Bi", "Cl", "Bi", "O", "O", "Cl", "Ti", "Ti", "Ti", "Ti", "Ti", "Ti", "Ti", "Ti", "C", "C", "C", "C", "C", "C", "C", "C", "Ti", "Ti", "Ti", "Ti", "Ti", "Ti", "Ti", "Ti", "C", "C", "C", "C", "C", "C", "C", "C", "Ti", "Ti", "Ti", "Ti", "Ti", "Ti", "Ti", "Ti", "C", "C", "C", "C", "C", "C", "C", "C", "Ti", "Ti", "Ti", "Ti", "Ti", "Ti", "Ti", "Ti", "C", "C", "C", "C", "C", "C", "C", "C", "Ti", "Ti", "Ti", "Ti", "Ti", "Ti", "Ti", "Ti", "C", "C", "C", "C", "C", "C", "C", "C"], "positions_A": [[-2.881, 9.63, 22.524], [-0.967, 11.562, 23.923], [-0.958, 11.542, 19.994], [-2.887, 11.537, 21.25], [-0.964, 9.634, 21.254], [-2.91, 9.487, 18.536], [-2.881, 13.479, 22.514], [-0.964, 15.39, 23.923], [-0.947, 15.401, 19.992], [-2.873, 15.418, 21.25], [-0.94, 13.471, 21.25], [-2.878, 13.477, 18.699], [0.971, 5.773, 22.524], [2.908, 7.713, 23.923], [2.885, 7.703, 19.993], [0.979, 7.71, 21.256], [2.897, 5.774, 21.235], [1.002, 5.91, 18.539], [0.974, 9.628, 22.524], [2.909, 11.542, 23.924], [2.898, 11.562, 19.993], [0.971, 11.553, 21.236], [2.882, 9.634, 21.25], [0.836, 9.66, 18.539], [0.968, 13.478, 22.524], [2.897, 15.405, 23.922], [2.895, 15.403, 19.984], [0.964, 15.394, 21.254], [2.906, 13.471, 21.255], [1.112, 13.447, 18.538], [0.966, 6.729, 15.66], [1.924, 3.847, 15.605], [-2.891, 8.677, 15.662], [-1.937, 5.774, 15.661], [-0.958, 2.886, 15.604], [0.004, 0.005, 15.604], [-4.819, 4.817, 15.604], [-3.839, 1.928, 15.66], [0.964, 1.929, 15.637], [-5.755, 2.911, 15.693], [-2.889, 3.854, 15.674], [-1.905, 0.945, 15.691], [2.89, 5.781, 15.675], [-3.871, 6.764, 15.694], [-0.962, 7.705, 15.729], [-0.021, 4.797, 15.694], [-1.926, 0.963, 13.527], [2.889, 5.777, 13.527], [-5.777, 2.889, 13.527], [-0.963, 7.703, 13.527], [0.0, 4.814, 13.527], [0.963, 1.926, 13.527], [-3.852, 6.74, 13.527], [-2.889, 3.852, 13.527], [1.926, 3.852, 13.535], [-4.814, 4.814, 13.535], [-1.926, 5.777, 13.535], [-0.963, 2.889, 13.535], [0.0, 0.0, 13.535], [-2.889, 8.666, 13.535], [-3.852, 1.926, 13.535], [0.963, 6.74, 13.535], [-0.963, 2.889, 11.358], [0.0, 0.0, 11.358], [-4.814, 4.814, 11.358], [-3.852, 1.926, 11.358], [0.963, 6.74, 11.358], [1.926, 3.852, 11.358], [-2.889, 8.666, 11.358], [-1.926, 5.777, 11.358], [2.889, 5.777, 11.353], [-3.852, 6.74, 11.353], [-0.963, 7.703, 11.353], [0.0, 4.814, 11.353], [0.963, 1.926, 11.353], [-5.777, 2.889, 11.353], [-2.889, 3.852, 11.353], [-1.926, 0.963, 11.353], [0.0, 4.814, 9.198], [0.963, 1.926, 9.198], [-3.852, 6.74, 9.198], [-2.889, 3.852, 9.198], [-1.926, 0.963, 9.198], [2.889, 5.777, 9.198], [-5.777, 2.889, 9.198], [-0.963, 7.703, 9.198], [0.0, 0.0, 9.186], [-2.889, 8.666, 9.186], [-3.852, 1.926, 9.186], [0.963, 6.74, 9.186], [-5.777, 7.703, 9.186], [-4.814, 4.814, 9.186], [-1.926, 5.777, 9.186], [-0.963, 2.889, 9.186], [0.963, 6.74, 7.102], [1.926, 3.852, 7.102], [-2.889, 8.666, 7.102], [-1.926, 5.777, 7.102], [-0.963, 2.889, 7.102], [0.0, 0.0, 7.102], [-4.814, 4.814, 7.102], [-3.852, 1.926, 7.102], [0.963, 1.926, 7.0], [-5.777, 2.889, 7.0], [-2.889, 3.852, 7.0], [-1.926, 0.963, 7.0], [-4.814, 9.629, 7.0], [-3.852, 6.74, 7.0], [-0.963, 7.703, 7.0], [0.0, 4.814, 7.0]]}, "structure_after_dft": {"cell_A": [[3.851, 7.703, 0.0], [-7.703, 3.851, 0.0], [0.0, 0.0, 30.924]], "symbols": ["Bi", "Cl", "Bi", "O", "O", "Cl", "Bi", "Cl", "Bi", "O", "O", "Cl", "Bi", "Cl", "Bi", "O", "O", "Cl", "Bi", "Cl", "Bi", "O", "O", "Cl", "Bi", "Cl", "Bi", "O", "O", "Cl", "Ti", "Ti", "Ti", "Ti", "Ti", "Ti", "Ti", "Ti", "C", "C", "C", "C", "C", "C", "C", "C", "Ti", "Ti", "Ti", "Ti", "Ti", "Ti", "Ti", "Ti", "C", "C", "C", "C", "C", "C", "C", "C", "Ti", "Ti", "Ti", "Ti", "Ti", "Ti", "Ti", "Ti", "C", "C", "C", "C", "C", "C", "C", "C", "Ti", "Ti", "Ti", "Ti", "Ti", "Ti", "Ti", "Ti", "C", "C", "C", "C", "C", "C", "C", "C", "Ti", "Ti", "Ti", "Ti", "Ti", "Ti", "Ti", "Ti", "C", "C", "C", "C", "C", "C", "C", "C"], "positions_A": [[-2.881, 9.625, 22.678], [-0.965, 11.553, 24.062], [-0.956, 11.539, 20.15], [-2.887, 11.539, 21.41], [-0.962, 9.625, 21.412], [-2.897, 9.562, 18.756], [-2.884, 13.474, 22.669], [-0.964, 15.392, 24.062], [-0.948, 15.402, 20.149], [-2.88, 15.41, 21.41], [-0.949, 13.471, 21.41], [-2.884, 13.474, 18.833], [0.965, 5.77, 22.678], [2.898, 7.704, 24.063], [2.884, 7.695, 20.15], [0.97, 7.702, 21.412], [2.893, 5.771, 21.407], [0.981, 5.832, 18.757], [0.969, 9.621, 22.678], [2.9, 11.544, 24.062], [2.891, 11.559, 20.15], [0.968, 11.549, 21.406], [2.884, 9.626, 21.41], [0.907, 9.637, 18.757], [0.966, 13.477, 22.678], [2.893, 15.401, 24.064], [2.893, 15.4, 20.129], [0.965, 15.396, 21.412], [2.898, 13.472, 21.412], [1.028, 13.462, 18.756], [0.965, 6.733, 15.569], [1.924, 3.848, 15.537], [-2.891, 8.673, 15.569], [-1.933, 5.775, 15.569], [-0.96, 2.886, 15.537], [0.002, 0.003, 15.537], [-4.817, 4.816, 15.537], [-3.844, 1.928, 15.569], [0.963, 1.926, 15.614], [-5.769, 2.9, 15.646], [-2.889, 3.851, 15.644], [-1.914, 0.954, 15.646], [2.889, 5.777, 15.644], [-3.863, 6.748, 15.646], [-0.963, 7.703, 15.676], [-0.008, 4.803, 15.646], [-1.926, 0.963, 13.444], [2.889, 5.777, 13.444], [-5.777, 2.889, 13.444], [-0.963, 7.703, 13.444], [0.0, 4.814, 13.444], [0.963, 1.926, 13.444], [-3.852, 6.74, 13.444], [-2.889, 3.852, 13.444], [1.926, 3.852, 13.465], [-4.814, 4.814, 13.465], [-1.926, 5.777, 13.465], [-0.963, 2.889, 13.465], [0.0, 0.0, 13.465], [-2.889, 8.666, 13.465], [-3.852, 1.926, 13.465], [0.963, 6.74, 13.465], [-0.963, 2.889, 11.294], [0.0, 0.0, 11.294], [-4.814, 4.814, 11.294], [-3.852, 1.926, 11.294], [0.963, 6.74, 11.294], [1.926, 3.852, 11.294], [-2.889, 8.666, 11.294], [-1.926, 5.777, 11.294], [2.889, 5.777, 11.294], [-3.852, 6.74, 11.294], [-0.963, 7.703, 11.294], [0.0, 4.814, 11.294], [0.963, 1.926, 11.294], [-5.777, 2.889, 11.294], [-2.889, 3.852, 11.294], [-1.926, 0.963, 11.294], [0.0, 4.814, 9.146], [0.963, 1.926, 9.146], [-3.852, 6.74, 9.146], [-2.889, 3.852, 9.146], [-1.926, 0.963, 9.146], [2.889, 5.777, 9.146], [-5.777, 2.889, 9.146], [-0.963, 7.703, 9.146], [0.0, 0.0, 9.124], [-2.889, 8.666, 9.124], [-3.852, 1.926, 9.124], [0.963, 6.74, 9.124], [-5.777, 7.703, 9.124], [-4.814, 4.814, 9.124], [-1.926, 5.777, 9.124], [-0.963, 2.889, 9.124], [0.963, 6.74, 7.04], [1.926, 3.852, 7.04], [-2.889, 8.666, 7.04], [-1.926, 5.777, 7.04], [-0.963, 2.889, 7.04], [0.0, 0.0, 7.04], [-4.814, 4.814, 7.04], [-3.852, 1.926, 7.04], [0.963, 1.926, 6.939], [-5.777, 2.889, 6.939], [-2.889, 3.852, 6.939], [-1.926, 0.963, 6.939], [-4.814, 9.629, 6.939], [-3.852, 6.74, 6.939], [-0.963, 7.703, 6.939], [0.0, 4.814, 6.939]]}}, {"contact_thickness": "6 planes", "contact_strains": [-0.0034, -0.0034], "area_A2": 74.17, "weight": 0.5, "values": {"electron_barrier_eV": -0.221, "hole_barrier_eV": 3.642, "work_function_of_slab_underside_eV": 4.598, "vacuum_level_change_on_adding_sheet_eV": -0.052, "rigid_work_of_separation_J_per_m2": 0.322, "spacing_between_outer_planes_A": 3.172}, "largest_force_eV_per_A": 0.011, "structure_from_learned_potential": {"cell_A": [[3.851, 7.703, 0.0], [-7.703, 3.851, 0.0], [0.0, 0.0, 33.105]], "symbols": ["Bi", "Cl", "Bi", "O", "O", "Cl", "Bi", "Cl", "Bi", "O", "O", "Cl", "Bi", "Cl", "Bi", "O", "O", "Cl", "Bi", "Cl", "Bi", "O", "O", "Cl", "Bi", "Cl", "Bi", "O", "O", "Cl", "Ti", "Ti", "Ti", "Ti", "Ti", "Ti", "Ti", "Ti", "C", "C", "C", "C", "C", "C", "C", "C", "Ti", "Ti", "Ti", "Ti", "Ti", "Ti", "Ti", "Ti", "C", "C", "C", "C", "C", "C", "C", "C", "Ti", "Ti", "Ti", "Ti", "Ti", "Ti", "Ti", "Ti", "C", "C", "C", "C", "C", "C", "C", "C", "Ti", "Ti", "Ti", "Ti", "Ti", "Ti", "Ti", "Ti", "C", "C", "C", "C", "C", "C", "C", "C", "Ti", "Ti", "Ti", "Ti", "Ti", "Ti", "Ti", "Ti", "C", "C", "C", "C", "C", "C", "C", "C", "Ti", "Ti", "Ti", "Ti", "Ti", "Ti", "Ti", "Ti", "C", "C", "C", "C", "C", "C", "C", "C"], "positions_A": [[-3.828, 4.817, 24.704], [-1.893, 6.733, 26.103], [-1.904, 6.751, 22.172], [-3.83, 6.742, 23.416], [-1.92, 4.823, 23.43], [-3.967, 4.847, 20.719], [-3.834, 8.668, 24.704], [-1.905, 10.593, 26.104], [-1.908, 10.593, 22.164], [-3.838, 10.585, 23.435], [-1.896, 8.66, 23.435], [-3.693, 8.636, 20.719], [0.019, 0.968, 24.704], [1.936, 2.9, 26.104], [1.943, 2.881, 22.174], [0.014, 2.876, 23.431], [1.937, 0.972, 23.435], [-0.014, 0.825, 20.718], [0.02, 4.817, 24.695], [1.937, 6.728, 26.104], [1.953, 6.739, 22.172], [0.027, 6.756, 23.43], [1.961, 4.809, 23.43], [0.028, 4.817, 20.878], [0.02, 8.665, 24.704], [1.957, 10.607, 26.105], [1.934, 10.595, 22.174], [0.028, 10.602, 23.436], [1.946, 8.668, 23.417], [0.05, 8.802, 20.72], [0.961, 6.735, 17.786], [1.921, 3.854, 17.784], [-2.9, 8.662, 17.841], [-1.921, 5.774, 17.784], [-0.96, 2.893, 17.784], [-0.002, 0.012, 17.841], [-4.802, 4.817, 17.839], [-3.848, 1.914, 17.84], [0.984, 1.948, 17.872], [-5.776, 2.891, 17.909], [-2.868, 3.834, 17.872], [-1.924, 0.966, 17.855], [2.87, 5.801, 17.874], [-3.852, 6.743, 17.855], [-0.983, 7.686, 17.875], [-0.0, 4.817, 17.818], [-1.926, 0.963, 15.704], [2.889, 5.777, 15.704], [-5.777, 2.889, 15.704], [-0.963, 7.703, 15.704], [0.0, 4.814, 15.704], [0.963, 1.926, 15.704], [-3.852, 6.74, 15.704], [-2.889, 3.852, 15.704], [1.926, 3.852, 15.716], [-4.814, 4.814, 15.716], [-1.926, 5.777, 15.716], [-0.963, 2.889, 15.716], [0.0, 0.0, 15.716], [-2.889, 8.666, 15.716], [-3.852, 1.926, 15.716], [0.963, 6.74, 15.716], [-0.963, 2.889, 13.537], [0.0, 0.0, 13.537], [-4.814, 4.814, 13.537], [-3.852, 1.926, 13.537], [0.963, 6.74, 13.537], [1.926, 3.852, 13.537], [-2.889, 8.666, 13.537], [-1.926, 5.777, 13.537], [2.889, 5.777, 13.538], [-3.852, 6.74, 13.538], [-0.963, 7.703, 13.538], [0.0, 4.814, 13.538], [0.963, 1.926, 13.538], [-5.777, 2.889, 13.538], [-2.889, 3.852, 13.538], [-1.926, 0.963, 13.538], [0.0, 4.814, 11.36], [0.963, 1.926, 11.36], [-3.852, 6.74, 11.36], [-2.889, 3.852, 11.36], [-1.926, 0.963, 11.36], [2.889, 5.777, 11.36], [-5.777, 2.889, 11.36], [-0.963, 7.703, 11.36], [0.0, 0.0, 11.355], [-2.889, 8.666, 11.355], [-3.852, 1.926, 11.355], [0.963, 6.74, 11.355], [-5.777, 7.703, 11.355], [-4.814, 4.814, 11.355], [-1.926, 5.777, 11.355], [-0.963, 2.889, 11.355], [0.963, 6.74, 9.201], [1.926, 3.852, 9.201], [-2.889, 8.666, 9.201], [-1.926, 5.777, 9.201], [-0.963, 2.889, 9.201], [0.0, 0.0, 9.201], [-4.814, 4.814, 9.201], [-3.852, 1.926, 9.201], [0.963, 1.926, 9.185], [-5.777, 2.889, 9.185], [-2.889, 3.852, 9.185], [-1.926, 0.963, 9.185], [-4.814, 9.629, 9.185], [-3.852, 6.74, 9.185], [-0.963, 7.703, 9.185], [0.0, 4.814, 9.185], [-1.926, 0.963, 7.102], [2.889, 5.777, 7.102], [-5.777, 2.889, 7.102], [-0.963, 7.703, 7.102], [0.0, 4.814, 7.102], [0.963, 1.926, 7.102], [-3.852, 6.74, 7.102], [-2.889, 3.852, 7.102], [1.926, 3.852, 7.0], [-4.814, 4.814, 7.0], [-1.926, 5.777, 7.0], [-0.963, 2.889, 7.0], [0.0, 0.0, 7.0], [-2.889, 8.666, 7.0], [-3.852, 1.926, 7.0], [0.963, 6.74, 7.0]]}, "structure_after_dft": {"cell_A": [[3.851, 7.703, 0.0], [-7.703, 3.851, 0.0], [0.0, 0.0, 33.105]], "symbols": ["Bi", "Cl", "Bi", "O", "O", "Cl", "Bi", "Cl", "Bi", "O", "O", "Cl", "Bi", "Cl", "Bi", "O", "O", "Cl", "Bi", "Cl", "Bi", "O", "O", "Cl", "Bi", "Cl", "Bi", "O", "O", "Cl", "Ti", "Ti", "Ti", "Ti", "Ti", "Ti", "Ti", "Ti", "C", "C", "C", "C", "C", "C", "C", "C", "Ti", "Ti", "Ti", "Ti", "Ti", "Ti", "Ti", "Ti", "C", "C", "C", "C", "C", "C", "C", "C", "Ti", "Ti", "Ti", "Ti", "Ti", "Ti", "Ti", "Ti", "C", "C", "C", "C", "C", "C", "C", "C", "Ti", "Ti", "Ti", "Ti", "Ti", "Ti", "Ti", "Ti", "C", "C", "C", "C", "C", "C", "C", "C", "Ti", "Ti", "Ti", "Ti", "Ti", "Ti", "Ti", "Ti", "C", "C", "C", "C", "C", "C", "C", "C", "Ti", "Ti", "Ti", "Ti", "Ti", "Ti", "Ti", "Ti", "C", "C", "C", "C", "C", "C", "C", "C"], "positions_A": [[-3.834, 4.81, 24.858], [-1.903, 6.733, 26.242], [-1.911, 6.748, 22.329], [-3.835, 6.738, 23.586], [-1.919, 4.816, 23.589], [-3.895, 4.826, 20.936], [-3.837, 8.666, 24.858], [-1.91, 10.59, 26.244], [-1.91, 10.589, 22.309], [-3.838, 10.585, 23.591], [-1.905, 8.662, 23.591], [-3.774, 8.651, 20.934], [0.019, 0.962, 24.858], [1.935, 2.89, 26.242], [1.944, 2.877, 22.33], [0.013, 2.877, 23.589], [1.937, 0.963, 23.591], [0.002, 0.9, 20.935], [0.016, 4.812, 24.848], [1.937, 6.73, 26.242], [1.952, 6.74, 22.329], [0.02, 6.747, 23.589], [1.952, 4.809, 23.589], [0.017, 4.812, 21.011], [0.014, 8.662, 24.858], [1.946, 10.596, 26.242], [1.932, 10.588, 22.33], [0.018, 10.594, 23.591], [1.942, 8.664, 23.586], [0.028, 8.724, 20.935], [0.961, 6.737, 17.715], [1.923, 3.854, 17.715], [-2.896, 8.664, 17.748], [-1.923, 5.775, 17.715], [-0.961, 2.891, 17.715], [-0.002, 0.007, 17.747], [-4.807, 4.816, 17.746], [-3.849, 1.919, 17.747], [0.971, 1.937, 17.826], [-5.777, 2.889, 17.856], [-2.877, 3.843, 17.826], [-1.925, 0.963, 17.824], [2.877, 5.785, 17.827], [-3.852, 6.74, 17.824], [-0.971, 7.692, 17.826], [-0.0, 4.814, 17.795], [-1.926, 0.963, 15.622], [2.889, 5.777, 15.622], [-5.777, 2.889, 15.622], [-0.963, 7.703, 15.622], [0.0, 4.814, 15.622], [0.963, 1.926, 15.622], [-3.852, 6.74, 15.622], [-2.889, 3.852, 15.622], [1.926, 3.852, 15.646], [-4.814, 4.814, 15.646], [-1.926, 5.777, 15.646], [-0.963, 2.889, 15.646], [0.0, 0.0, 15.646], [-2.889, 8.666, 15.646], [-3.852, 1.926, 15.646], [0.963, 6.74, 15.646], [-0.963, 2.889, 13.471], [0.0, 0.0, 13.471], [-4.814, 4.814, 13.471], [-3.852, 1.926, 13.471], [0.963, 6.74, 13.471], [1.926, 3.852, 13.471], [-2.889, 8.666, 13.471], [-1.926, 5.777, 13.471], [2.889, 5.777, 13.482], [-3.852, 6.74, 13.482], [-0.963, 7.703, 13.482], [0.0, 4.814, 13.482], [0.963, 1.926, 13.482], [-5.777, 2.889, 13.482], [-2.889, 3.852, 13.482], [-1.926, 0.963, 13.482], [0.0, 4.814, 11.317], [0.963, 1.926, 11.317], [-3.852, 6.74, 11.317], [-2.889, 3.852, 11.317], [-1.926, 0.963, 11.317], [2.889, 5.777, 11.317], [-5.777, 2.889, 11.317], [-0.963, 7.703, 11.317], [0.0, 0.0, 11.305], [-2.889, 8.666, 11.305], [-3.852, 1.926, 11.305], [0.963, 6.74, 11.305], [-5.777, 7.703, 11.305], [-4.814, 4.814, 11.305], [-1.926, 5.777, 11.305], [-0.963, 2.889, 11.305], [0.963, 6.74, 9.166], [1.926, 3.852, 9.166], [-2.889, 8.666, 9.166], [-1.926, 5.777, 9.166], [-0.963, 2.889, 9.166], [0.0, 0.0, 9.166], [-4.814, 4.814, 9.166], [-3.852, 1.926, 9.166], [0.963, 1.926, 9.142], [-5.777, 2.889, 9.142], [-2.889, 3.852, 9.142], [-1.926, 0.963, 9.142], [-4.814, 9.629, 9.142], [-3.852, 6.74, 9.142], [-0.963, 7.703, 9.142], [0.0, 4.814, 9.142], [-1.926, 0.963, 7.06], [2.889, 5.777, 7.06], [-5.777, 2.889, 7.06], [-0.963, 7.703, 7.06], [0.0, 4.814, 7.06], [0.963, 1.926, 7.06], [-3.852, 6.74, 7.06], [-2.889, 3.852, 7.06], [1.926, 3.852, 6.957], [-4.814, 4.814, 6.957], [-1.926, 5.777, 6.957], [-0.963, 2.889, 6.957], [0.0, 0.0, 6.957], [-2.889, 8.666, 6.957], [-3.852, 1.926, 6.957], [0.963, 6.74, 6.957]]}}], "notes_on_the_results": {"notes": ["in the slab's own method the sheet's conduction edge lies at +0.01 eV from the Fermi level, so with 0.1 eV of smearing electrons enter that band and hold the Fermi level there; the electron barrier uses HSE06's edge with its spin–orbit shift, which lies at −0.21 eV from that one", "a negative electron barrier means that there is none, and its size is overstated, by up to 0.21 eV, since in the slab's own method, which has no spin–orbit coupling, that band begins to fill so much later"]}, "run_times": ["starting structure from the learned potential PET-MAD, 2 runs (110 to 126 atoms): 81 to 98 s each on 16 vCPUs (AMD EPYC, Intel Xeon).", "r²SCAN+rVV10 relaxation in our DFT code, 2 runs (110 to 126 atoms): 252 to 439 s each on 60 vCPUs (AMD EPYC, Intel Xeon).", "r²SCAN+rVV10 single point in our DFT code, 2 runs (110 to 126 atoms): 218 to 364 s each on 60 vCPUs (Intel Xeon).", "r²SCAN+rVV10 single points on the whole and its two parts in our DFT code, 2 runs (110 to 126 atoms): 125 to 136 s each on 60 vCPUs (Intel Xeon).", "HSE06 run on the free sheet of BiOCl for its spin–orbit shifts, without the coupling, started from r²SCAN, in our DFT code (6 atoms): 737 s on 16 vCPUs (Intel Xeon).", "HSE06 run on the free sheet of BiOCl for its spin–orbit shifts, with the coupling, started from r²SCAN, in our DFT code (6 atoms): 1,462 s on 16 vCPUs (Intel Xeon)."]}